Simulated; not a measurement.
{"property": "core-level binding energies and their shifts (XPS)", "surface": "Mo(110), with half a layer of O in threefold hollows (2×1)", "species": "RuO4 (ruthenium tetroxide), after a reaction on the surface. It is split into O3Ru (bonded to the surface's Mo) and O (bonded to the surface's Mo). Within the adsorbate 1 Ru–O bond opened. Within the slab 2 Mo–O bonds opened and 2 Mo–O bonds formed.", "structure_from": "r²SCAN+rVV10 in our DFT code relaxed it, after a search with a learned potential. That search was for the whole adsorbate and met this product on the way, so other products may lie lower, and the barrier to it wasn't calculated. In that functional it lies at -6.89 eV from the clean slab and the free adsorbate.", "series": ["Core levels of the products of the adsorption of compounds of Ru on Mo(110), with half a layer of O in threefold hollows (2×1), changing the ligands", "Core levels of the products of the adsorption of RuO4 on metals with adsorbed O, changing the metal, with its usual cover of O", "Core levels of the products of the adsorption of RuO4 on the metals, nitrides and oxides that meet in selective deposition, changing the surface"], "slab": "The slab was cut from the bulk crystal, with 4 atomic layers. The lowest 2 are held at the bulk's places. Here its cell has 64 Mo, 12 O and Ru in all, on 1.12 nm², which makes 0.89 of the added species per nm². The pattern of O is borrowed from W(110).", "definition": "A binding energy is the energy that takes one electron out of that atom's core shell, with the other electrons relaxed and the nuclei held, as in the main line of an X-ray photoelectron spectrum (XPS). It counts from the Fermi level. For a shift from a gas, the clean face's work function is added. A shift is this line less the other, so that a positive one is a higher binding energy. Its initial-state part is the change in the depth of the shell's Kohn–Sham level without a hole, and its final-state part is the rest, which is negative where the hole is better screened. Satellites, multiplets and vibrations are left out.", "method": "Plane-wave PAW DFT in VASP 6.6.1, in r²SCAN, RPBE and PBEsol, all on that one structure, with a cutoff of 450 eV, real-space projectors, Gaussian smearing of 0.15 eV, a Γ-centred 3×3 mesh, and the Coulomb kernel cut off across the vacuum. The PAW files are Mo_sv, O and Ru. Each energy is the difference of two self-consistent total energies, with and without the hole (ΔSCF). The hole is spherical and has no spin, and the rest of the core is frozen. The runs have no spin. The electron goes to the Fermi level. Our own classical correction, for a charge and its mirror image with the calculated dipole, takes out the repulsion of the hole's periodic images. Charges are Bader's, from critic2, and count the hole's own. They're only a rough guide to a shift, since a hole makes its atom's basin swell, and the border between two atoms of one element moves easily. So a species' gain of Bader electrons overstates what the hole draws from the slab, most of all where its atom is bonded to the surface. A bond here is a distance within about 0.4 Å of the sum of two covalent radii.", "scale": "The calculation gives only differences, so each functional is made to match one measured line of each element, which no shift depends on: Ru 3d5/2 at 280 eV from the Fermi level in ruthenium (as given by the X-Ray Data Booklet); O 1s at 539.9 eV in H2O gas (as given by Ozaki et al., 2016); Mo 3d5/2 at 227.9 eV from the Fermi level in molybdenum (as given by the X-Ray Data Booklet).", "known_errors": "Our lab check was on faces of metals, clean and with atoms or small molecules. r²SCAN missed 19 measured shifts of the substrate's own top atoms by 0.07 eV on average, or 20% of their mean size (RPBE by 0.06 eV and PBEsol by 0.06 eV), and by 0.1 at most, and had the right sign in 15 of the 15 of 0.2 eV or more. It missed 34 binding energies by 0.20 eV on average, or 0.05% (RPBE by 0.26 eV and PBEsol by 0.27 eV), and by 0.7 at most. In a change of those from one species or surface to another it missed by 0.29 eV, or 23% of the changes' mean size. That met our own marks. It had no case like this one, with such a species on this sort of substrate, so these values' errors may be larger. A transition metal's own line in a compound is less sure: r²SCAN missed 6 measured shifts of Ti, Cr, Fe and Co between gases by 0.45 eV on average, or 18% (HSE06 by 0.30 eV). The scale of Ru is set in a metallic crystal, and carries over to other materials less well. On such scales r²SCAN's binding energies of gases were off from measurements by -0.1 to +0.1 eV for Sn, -1.2 to -0.3 eV for Ti, -1.1 to -0.3 eV for Cr, +0.3 to +0.4 eV for Fe and +0.2 to +0.9 eV for Co (at most 0.3%), and no other element was tested. A distance between such a line and another element's has that error too, and shifts between like compounds should be surer. On the molecules by which we chose the PAW files, r²SCAN's shifts differed on average from those of all-electron PySCF, whose whole core relaxes, by 0.34 eV for Ru (5%; 3 molecules; 0.07 eV in the final-state part alone), 0.03 eV for O (2%; 8 molecules; 0.05 eV in the final-state part alone) and 0.17 eV for Mo (3%; 4 molecules; 0.04 eV in the final-state part alone). In tests on Al, Cu or Ru, a line moved by 0.02 eV on average and 0.07 at most with the holes twice as far apart, at the same coverage (6 holes, in PBEsol); by 0.01 eV on average and 0.02 at most with a finer k-mesh (6 holes, in PBEsol); by 0.04 eV on average and 0.14 at most with a cutoff of 600 eV and exact projectors (6 holes, in r²SCAN). At the top of a tall species the holes' distance moved one by 0.11 eV. No thicker slab of a metal was tested. No shift of a surface species from a free molecule was checked against measurements, and such a one also has the error of the face's vacuum level. The lines are for this coverage, and include the field of the species in the other cells. In three PBEsol tests outside metals, a quarter of the coverage moved a line by 0.14 to 0.37 eV, or 14 to 27% of the species' change to the vacuum level. A line also depends on its structure: bonds 0.02 Å shorter moved one molecule's Hf 4f by 0.22 eV.", "substrate": {"about": "Its own lines are of a hole in a supercell of 64 atoms of the bulk crystal, at the slab's calculated lattice. The scales' crystals have lattices of their own, so even a pure metal's line can differ a little from the one that sets its scale.", "binding_energy_eV": {"Mo 3d5/2": {"r²SCAN": 227.9, "RPBE": 227.9, "PBEsol": 227.9}}, "clean_face's_work_function_eV": {"r²SCAN": 5.09, "RPBE": 4.9, "PBEsol": 5.16}, "work_function_with_the_species_in_r²SCAN_eV": 5.68}, "lines": [{"line": "Ru 3d5/2", "atom": "Ru1", "which_is": "Ru in O4Ru, bonded to 4 O, and to 2 Mo of the surface", "atoms_like_it_with_itself": 1, "bond_lengths_ang": {"O": [1.65, 1.95, 2.1, 2.31], "surface Mo": [2.66, 2.73]}, "height_over_the_clean_face's_outermost_heavy_atom_ang": 1.1, "binding_energy_eV": {"r²SCAN": 281.0, "RPBE": 280.85, "PBEsol": 280.83}, "shifts": [{"from": "free RuO4's Ru bonded to 4 O", "eV": {"r²SCAN": -9.56, "RPBE": -9.13, "PBEsol": -8.86}, "initial-state_part_in_r²SCAN_eV": -5.35, "final-state_part_in_r²SCAN_eV": -4.21}], "in_r²SCAN": {"bader_charge_without_and_with_the_hole_e": [1.21, 0.85], "species'_gain_of_bader_electrons_with_the_hole": 1.12, "correction_for_the_hole's_images_already_included_eV": 0.0}}, {"line": "O 1s", "atom": "O2", "which_is": "O in O4Ru, bonded to Ru, and to 3 Mo of the surface", "atoms_like_it_with_itself": 2, "bond_lengths_ang": {"Ru": [2.31], "surface Mo": [1.99, 2.05, 2.12]}, "height_over_the_clean_face's_outermost_heavy_atom_ang": 0.1, "binding_energy_eV": {"r²SCAN": 530.12, "RPBE": 530.24, "PBEsol": 530.47}, "shifts": [{"from": "free RuO4's O bonded to Ru", "eV": {"r²SCAN": -4.1, "RPBE": -4.02, "PBEsol": -3.79}, "initial-state_part_in_r²SCAN_eV": -1.01, "final-state_part_in_r²SCAN_eV": -3.09}], "in_r²SCAN": {"bader_charge_without_and_with_the_hole_e": [-1.03, -0.74], "species'_gain_of_bader_electrons_with_the_hole": 0.77, "range_of_the_like_atoms'_initial-state_shifts_from_this_one_eV": [0.0, 0.24], "correction_for_the_hole's_images_already_included_eV": 0.0}}, {"line": "O 1s", "atom": "O3", "which_is": "O in O4Ru, bonded to Ru, and to 2 Mo of the surface", "atoms_like_it_with_itself": 1, "bond_lengths_ang": {"Ru": [1.95], "surface Mo": [2.02, 2.08]}, "height_over_the_clean_face's_outermost_heavy_atom_ang": 0.5, "binding_energy_eV": {"r²SCAN": 530.08, "RPBE": 530.21, "PBEsol": 530.43}, "shifts": [{"from": "free RuO4's O bonded to Ru", "eV": {"r²SCAN": -4.14, "RPBE": -4.05, "PBEsol": -3.83}, "initial-state_part_in_r²SCAN_eV": -1.12, "final-state_part_in_r²SCAN_eV": -3.02}], "in_r²SCAN": {"bader_charge_without_and_with_the_hole_e": [-0.98, -0.71], "species'_gain_of_bader_electrons_with_the_hole": 0.78, "correction_for_the_hole's_images_already_included_eV": 0.0}}, {"line": "O 1s", "atom": "O4", "which_is": "O in O4Ru, bonded to Ru", "atoms_like_it_with_itself": 1, "bond_lengths_ang": {"Ru": [1.65]}, "height_over_the_clean_face's_outermost_heavy_atom_ang": 2.6, "binding_energy_eV": {"r²SCAN": 529.41, "RPBE": 529.51, "PBEsol": 529.65}, "shifts": [{"from": "free RuO4's O bonded to Ru", "eV": {"r²SCAN": -4.81, "RPBE": -4.74, "PBEsol": -4.61}, "initial-state_part_in_r²SCAN_eV": -1.21, "final-state_part_in_r²SCAN_eV": -3.6}], "in_r²SCAN": {"bader_charge_without_and_with_the_hole_e": [-0.57, -0.48], "species'_gain_of_bader_electrons_with_the_hole": 0.97, "correction_for_the_hole's_images_already_included_eV": 0.0}}, {"line": "Mo 3d5/2", "atom": "Mo5", "which_is": "surface Mo bonded to O and 10 Mo, and to 2 O and Ru of the species", "atoms_like_it_with_itself": 1, "bond_lengths_ang": {"O": [2.02], "Mo": "2.61 to 3.26", "species O": [2.11, 2.12], "species Ru": [2.66]}, "height_over_the_clean_face's_outermost_heavy_atom_ang": -1.0, "binding_energy_eV": {"r²SCAN": 228.42, "RPBE": 228.37, "PBEsol": 228.36}, "shifts": [{"from": "the substrate's own line", "eV": {"r²SCAN": 0.53, "RPBE": 0.47, "PBEsol": 0.47}, "initial-state_part_in_r²SCAN_eV": 0.58, "final-state_part_in_r²SCAN_eV": -0.05}], "in_r²SCAN": {"bader_charge_without_and_with_the_hole_e": [0.86, 0.4], "correction_for_the_hole's_images_already_included_eV": 0.0}}, {"line": "Mo 3d5/2", "atom": "Mo6", "which_is": "surface Mo bonded to O and 10 Mo, and to 2 O of the species", "atoms_like_it_with_itself": 1, "bond_lengths_ang": {"O": [2.09], "Mo": "2.67 to 3.21", "species O": [2.06, 2.08]}, "height_over_the_clean_face's_outermost_heavy_atom_ang": -1.1, "binding_energy_eV": {"r²SCAN": 228.41, "RPBE": 228.38, "PBEsol": 228.37}, "shifts": [{"from": "the substrate's own line", "eV": {"r²SCAN": 0.52, "RPBE": 0.48, "PBEsol": 0.48}, "initial-state_part_in_r²SCAN_eV": 0.55, "final-state_part_in_r²SCAN_eV": -0.03}], "in_r²SCAN": {"bader_charge_without_and_with_the_hole_e": [0.78, 0.31], "correction_for_the_hole's_images_already_included_eV": 0.0}}, {"line": "Mo 3d5/2", "atom": "Mo7", "which_is": "surface Mo bonded to O and 10 Mo, and to O and Ru of the species", "atoms_like_it_with_itself": 1, "bond_lengths_ang": {"O": [2.05], "Mo": "2.61 to 3.21", "species O": [2.05], "species Ru": [2.73]}, "height_over_the_clean_face's_outermost_heavy_atom_ang": -1.1, "binding_energy_eV": {"r²SCAN": 228.23, "RPBE": 228.18, "PBEsol": 228.18}, "shifts": [{"from": "the substrate's own line", "eV": {"r²SCAN": 0.33, "RPBE": 0.29, "PBEsol": 0.29}, "initial-state_part_in_r²SCAN_eV": 0.41, "final-state_part_in_r²SCAN_eV": -0.08}], "in_r²SCAN": {"bader_charge_without_and_with_the_hole_e": [0.72, 0.26], "correction_for_the_hole's_images_already_included_eV": 0.0}}, {"line": "Mo 3d5/2", "atom": "Mo8", "which_is": "surface Mo bonded to O and 10 Mo, and to O of the species", "atoms_like_it_with_itself": 3, "bond_lengths_ang": {"O": [2.05], "Mo": "2.62 to 3.26", "species O": [1.99]}, "height_over_the_clean_face's_outermost_heavy_atom_ang": -1.1, "binding_energy_eV": {"r²SCAN": 228.26, "RPBE": 228.19, "PBEsol": 228.18}, "shifts": [{"from": "the substrate's own line", "eV": {"r²SCAN": 0.37, "RPBE": 0.29, "PBEsol": 0.28}, "initial-state_part_in_r²SCAN_eV": 0.44, "final-state_part_in_r²SCAN_eV": -0.07}], "in_r²SCAN": {"bader_charge_without_and_with_the_hole_e": [0.71, 0.25], "range_of_the_like_atoms'_initial-state_shifts_from_this_one_eV": [-0.01, 0.13], "correction_for_the_hole's_images_already_included_eV": 0.0}}], "agreement_of_the_functionals": {"shifts_whose_sign_they_agree_on": 8, "shifts_whose_sign_they_disagree_on": 0, "their_mean_span": "0.22 eV, or 7% of the shifts' mean size"}, "clean_face's_top_atoms'_binding_energies_in_r²SCAN_eV": ["O bonded to 3 Mo, 0.0 Å deep: 530.12", "Mo bonded to 2 O and 10 Mo, 1.1 Å deep: 228.29", "Mo bonded to O and 10 Mo, 1.2 Å deep: 228.05", "Mo bonded to 14 Mo, 3.4 Å deep: 228.01"], "structure": {"about": "In Å, with z along the outward normal. The atoms with lines are numbered, and the rest of the species and the slab's nearest atoms follow.", "cell_ang": [[10.891, 0.0, 0.0], [-3.63, 10.268, 0.0], [0.0, 0.0, 21.0]], "atoms": ["Ru1 0.00 0.00 0.00", "O2 0.03 2.07 -1.02", "O3 0.90 -1.60 -0.65", "O4 0.39 0.71 1.44", "Mo5 -1.32 0.88 -2.14", "Mo6 -0.44 -1.76 -2.25", "Mo7 1.28 0.96 -2.21", "Mo8 0.29 3.60 -2.26", "O -1.71 -0.81 -0.93", "Mo 2.23 -1.60 -2.18", "O -2.75 1.86 -1.09", "O 2.74 1.86 -1.08", "O 1.79 4.42 -1.12", "O -0.97 -3.44 -1.13", "Mo -3.19 -1.64 -2.27", "Mo -0.56 6.08 -2.31", "Mo -2.34 3.44 -2.30", "Mo 1.35 4.77 -4.47", "Mo 0.43 -4.32 -2.28", "Mo -1.37 -2.97 -4.49", "Mo -0.46 2.18 -4.47", "Mo 0.45 -0.40 -4.46", "Mo 2.26 2.20 -4.45", "Mo 4.03 0.91 -2.27", "O -4.47 -0.68 -1.08", "Mo -2.27 -0.40 -4.43", "Mo 3.15 3.44 -2.26", "Mo -4.21 0.99 -2.26", "O 3.66 -0.70 -1.05", "Mo -1.38 4.75 -4.52", "Mo -2.40 -4.13 -2.33", "Mo 1.35 -2.94 -4.49", "Mo 2.26 6.01 -2.25"]}, "run_times": ["the ground state of a slab in VASP, in PBEsol and then RPBE and then r²SCAN (77 atoms): 2,791 s on 16 vCPUs (AMD EPYC).", "a core hole of a slab in VASP, in PBEsol and then RPBE and then r²SCAN, 8 runs (77 atoms): 2,339 to 7,801 s each on 16 vCPUs (AMD EPYC, Intel Xeon)."]}